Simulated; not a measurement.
{"formula": "Cu2MgO4", "space_group": "Cmcm", "property": "effective masses", "method": {"name": "r²SCAN without spin–orbit coupling or phonons, as the bare bands' conductivity masses, averaged over each edge's carriers at 300 K", "program": "The DFT code and BoltzTraP2 26.3.1", "known_error": "We have no test on magnets, whose masses depend strongly on the functional."}, "notes": ["A carrier's mass is the harmonic mean over directions.", "The distance to the next band is the least at one k-point, among the states within 0.1 eV of the edge.", "The moments are held in their order, which a real crystal may have lost at 300 K. Another order, even of nearly the same energy, can halve or double a heavy mass.", "The remaining notes are on the crystal's structure and ground state.", "r²SCAN can choose the wrong magnetic order, or give one to a crystal that really has none."], "caution": "Some of these results are doubtful; see the notes after them.", "values": {"electron_mass_mₑ": 1.3, "electron_masses_by_direction_mₑ": {"along a": 0.78, "along b": 1.9, "along c": 2.1}, "electron_density_of_states_mass_mₑ": 2.3, "effective_density_of_conduction_states_at_300_K_per_cm3": 9e+19, "distance_to_the_next_conduction_band_of_its_spin_eV": 0.1, "hole_mass_mₑ": 2.2, "hole_masses_by_direction_mₑ": {"along b": 1.6, "along c": 2.5, "along a": 2.8}, "hole_density_of_states_mass_mₑ": 2.5, "effective_density_of_valence_states_at_300_K_per_cm3": 1e+20, "distance_to_the_next_valence_band_of_its_spin_eV": 0.25}, "structure": {"cell": {"a": 2.868, "b": 9.418, "c": 9.474}, "sites": [["Cu", "8f", 0, 0.3665, 0.0708], ["Mg", "4c", 0, 0.1084, 0.25], ["O", "4a", 0, 0, 0], ["O", "4c", 0, 0.46, 0.25], ["O", "8f", 0, 0.2742, 0.6141]], "relaxed_in": "r²SCAN", "starting_structure": "a calculated one from the Materials Project"}, "ground_state": {"method": "r²SCAN", "program": "dft", "energy_above_hull_meV_per_atom": 74, "magnetic_order": "antiferromagnetic"}, "notes_on_the_results": {"notes": ["The gap of these bands, 0.22 eV, is well under HSE06's, 1.72, but HSE06 can overstate the gaps of such compounds, so either may be the nearer.", "The real crystal may be a metal, without these band edges.", "The magnetic cell is twice as large as the crystal's primitive cell. That folds the bands, so the next band can be the same one, brought from another wavevector.", "The remaining notes are on the crystal's structure and ground state.", "Another structure of this formula, one from the Materials Project in space group I4_1/a, lies 63 meV per atom below the crystal.", "Without a U, the gap in r²SCAN of a compound with moments on an open d shell can be several times too narrow."]}, "run_times": {"this_property": ["r²SCAN single point with band energies, 9 runs (28 atoms, 162 k-points, spin-polarised): from 17 s (bands at 2 k-points) to 57 s (bands at 160 k-points) on 16 vCPUs, summing to 7.0 min.", "BoltzTraP2, band interpolation and Boltzmann transport (28 atoms, 20 bands, 505 irreducible k-points): 21 s on 4 vCPUs (AMD EPYC).", "Together these used 1.9 vCPU-hours."]}}